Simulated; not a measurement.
{"formula": "BaTiO3", "space_group": "P6_3/mmc", "property": "dielectric response", "method": {"name": "r²SCAN perturbation theory, at 0 K", "program": "dft", "known_error": "In our tests against measurements, in r²SCAN, electronic permittivities over 5, in transition metals' compounds, were typically 16% too high (12 crystals)."}, "notes": ["The indices and the reflectance, at normal incidence, hold well below the gap and above the vibrations, and the polarisability is by Clausius and Mossotti's relation. A single permittivity is a mean over directions, and the single index and the reflectance follow from the mean electronic permittivity. The principal indices are listed lowest first, and the birefringence is their spread.", "Tensors have x along a and y in the plane of a and b, and a Born tensor is that of the atom at its site's listed position, with a row for each direction of the field. An element's sites are numbered in the structure's order.", "The listed frequencies are harmonic, at Γ and transverse, with each degenerate set given once, and a negative one is imaginary. Stability away from Γ wasn't calculated.", "The remaining notes are on the crystal's structure and ground state.", "The crystal lies 8 meV per atom above another structure of this formula, a measured one (COD 9016624) in space group R3m.", "A real form can lie above another if it is made at high pressure or temperature. DFT can also misrank two forms, as r²SCAN puts rutile above anatase, and hcp Co above bcc.", "The gap in r²SCAN is typically 20 to 30% too narrow, by our tests."], "values": {"static_permittivity": null, "electronic_permittivity": 5.45, "ionic_permittivity": null, "refractive_index": 2.33, "principal_refractive_indices": [2.312, 2.312, 2.38], "birefringence": 0.068, "reflectance_below_the_gap": 0.16, "electronic_polarisability_Å3_per_formula_unit": 9.42, "static_permittivity_tensor": null, "electronic_permittivity_tensor": [[5.34, 0, 0], [0, 5.34, 0], [0, 0, 5.66]], "born_charges_e": [{"site": "Ba1", "mean": 2.74, "tensor": [[2.78, 0, 0], [0, 2.78, 0], [0, 0, 2.65]]}, {"site": "Ba2", "mean": 2.86, "tensor": [[2.95, 0, 0], [0, 2.95, 0], [0, 0, 2.7]]}, {"site": "Ti1", "mean": 7.3, "tensor": [[7.41, 0, 0], [0, 7.41, 0], [0, 0, 7.08]]}, {"site": "Ti2", "mean": 5.92, "tensor": [[5.39, 0, 0], [0, 5.39, 0], [0, 0, 6.99]]}, {"site": "O1", "mean": -2.77, "tensor": [[-1.94, 0, 0], [0, -2.94, 0], [0, 0, -3.44]]}, {"site": "O2", "mean": -3.22, "tensor": [[-1.93, 0, 0], [0, -4.59, -1.67], [0, -1.84, -3.13]]}], "infrared_active_frequencies_cm-1": [-123, 103, 103, 137, 141, 178, 240, 309, 339, 439, 465, 478, 485, 677], "permittivity_that_each_adds": null, "other_optical_frequencies_cm-1": [-119, 74, 83, 95, 99, 100, 103, 122, 125, 142, 149, 163, 173, 181, 191, 201, 205, 220, 223, 234, 258, 264, 295, 323, 371, 373, 385, 391, 409, 410, 420, 436, 450, 453, 467, 478, 478, 483, 621, 624, 635, 734, 765, 776], "highest_polar_longitudinal_frequency_cm-1": 715}, "measured": ["The measured static permittivity is about 70, in the basal plane, and constant with temperature, by dielectric measurement, on a single crystal (Sawaguchi et al., Japanese Journal of Applied Physics, 1985).", "A static permittivity can change greatly with temperature where a phonon is soft.", "Measured on BaTiO3 (P4mm): electronic permittivity 5.4.", "Measured on BaTiO3 (P4mm): electronic permittivity 5.76 (square of refractive index).", "Measured on BaTiO3 (P4mm): highest zone-centre phonon 515 cm⁻¹ (single crystal, Raman).", "Measured on BaTiO3 (P4mm): highest zone-centre phonon 519 cm⁻¹ (polycrystal, Raman).", "Measured: refractive index 2.2 (hexagonal, mean index).", "Measured on BaTiO3 (tetragonal, P4mm): size of the birefringence 0.072 (single crystal, at 546.1 nm).", "Measured on BaTiO3 (P4mm): size of the birefringence 0.097 (single crystal, at 450 nm).", "Measured on BaTiO3 (P4mm): size of the birefringence 0.07 (single crystal)."], "structure": {"cell": {"a": 5.727, "c": 13.954}, "sites": [["Ba", "2b", 0, 0, 0.25], ["Ba", "4f", "1/3", "2/3", 0.097], ["Ti", "2a", 0, 0, 0], ["Ti", "4f", "1/3", "2/3", 0.6537], ["O", "6h", 0.5179, 0.0358, 0.25], ["O", "12k", 0.1652, 0.3304, 0.5806]], "relaxed_in": "r²SCAN", "starting_structure": "a measured one from the Crystallography Open Database"}, "ground_state": {"method": "r²SCAN", "program": "dft", "energy_above_hull_meV_per_atom": 8, "magnetic_order": "none"}, "notes_on_the_results": {"notes": ["The static permittivity is too unsure to count as a result. A vibration at Γ is imaginary, at 123i cm⁻¹, so in r²SCAN the crystal would distort, unless zero-point motion or heat holds it. The ions' response holds only at a minimum. Moving the atoms along the vibration at 123i cm⁻¹ would lower the space group to P6_3mc. From the electrons and the real vibrations alone, the static permittivity would be 121 in the plane of a and b and 12.0 along c, with a mean of 84.6.", "The lowest optical vibration's kinetic energy is 52% O and 47% Ti, and the highest one's 96% O.", "By site, the lowest vibration's kinetic energy is 33% O2, 30% Ti2, 19% O1 and 17% Ti1.", "The structure's symmetry forbids piezoelectricity."]}, "run_times": {"this_property": ["r²SCAN DFPT Γ-point phonons, permittivity and Born charges with their ground state (30 atoms, 50 k-points, further k-points of its own for the field's response): 1.8 min on 16 vCPUs (AMD EPYC)."]}}